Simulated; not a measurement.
{"formula": "Sc3Fe2Si3", "space_group": "Cmcm", "property": "dilute substitutional solute", "of": {"solute": "Cr"}, "method": {"name": "r²SCAN supercell, relaxed in a fixed cell and corrected for its strain", "program": "dft", "known_error": "In pure non-magnetic metals, plain r²SCAN missed 22 measured heats of solution by 0.13 eV on average and up to 0.5, 32 changes of volume by 0.6 Å³ and up to 3.8, with transition metals' the worst, and 18 bindings with a vacancy by 0.07 eV and up to 0.2, and all three heats at saturation were 0.3 to 0.7 eV too high; no compound was checked; no magnet was checked in this functional."}, "notes": ["One atom of Cr took the place of one of Fe or Sc or Si in an antiferromagnetic supercell of 80 atoms that repeats every 9.9 Å, and the atoms were relaxed in the fixed cell. Each of five unlike sites was calculated.", "An element's sites are numbered in the order in which the structure lists them.", "The remaining notes are on the crystal's structure and ground state.", "r²SCAN puts the magnetic metals Cr, Fe and Co too low in energy beside many of their compounds, so one that has been made can seem unstable, most of all where that element is among its competing phases.", "r²SCAN can give a metal moments that are too large, or that the real one lacks, and can choose the wrong order."], "structure": {"cell": {"a": 3.964, "b": 9.935, "c": 13.013}, "sites": [["Sc", "4c", 0, 0.1347, 0.25], ["Sc", "8f", 0, 0.417, 0.1129], ["Fe", "8f", 0, 0.2849, 0.583], ["Si", "4c", 0, 0.8297, 0.25], ["Si", "8f", 0, 0.1137, 0.0403]], "relaxed_in": "r²SCAN", "starting_structure": "a calculated one from the Materials Project"}, "values": {"replaces": "Fe", "heat_of_solution_from_its_element_eV": 0.32, "chemical_potential_of_the_replaced_atom_for_that_heat_from_its_element_eV": -0.03, "heat_of_solution_at_saturation_eV": 0.32, "change_of_volume_Å3_per_solute_atom": 5.5, "solute_moment_μB": 2.6}, "ground_state": {"method": "r²SCAN", "program": "dft", "energy_above_hull_meV_per_atom": 4, "magnetic_order": "antiferromagnetic"}, "notes_on_the_results": {"notes": ["Its heat of solution on Fe is 0.32 eV, counted from antiferromagnetic bcc Cr (space group Im-3m). That is for the growth of the host that favours the solute most, with a chemical potential, counted from the element at 0 K, of −0.03 eV for Fe, in equilibrium with solid ScFeSi from the Materials Project and solid Sc₂FeSi₂ from the Materials Project. The heat would be 0.75 eV on Sc1, 1.22 eV on Sc2, 1.65 eV on Si2 and 2.50 eV on Si1, in the growth that favours each. So those differences needn't be site preferences. The Cr prefers the site of Fe to that of Sc1 by 0.43 eV where the host is grown poorest in Fe or Sc, and the site of Fe to that of Sc1 by 0.51 eV where it is poorest in Si. None of the compounds of Cr that were calculated would form first in that growth, so the heat at saturation is the same. The higher the heat at saturation, the less dissolves. r²SCAN puts the magnetic metal Cr too low in energy beside many of its compounds, so a heat that is counted from it may be some tenths of an eV too high, above all where the solute loses its moment.", "With the Cr on Fe, relaxing moves the nearest atoms: 4 Si by 0.08 Å outwards on average. The Cr ends 0.06 Å off the site, and as nearest neighbours has 4 Si at 2.38 to 2.51 Å. By the cell's stress and the host's bulk modulus, each atom of Cr would swell the crystal by 5.5 Å³, or 34% of a mean atom's volume. The Cr has a moment of 2.63 μB. A real solute's may fluctuate or be screened, which this calculation can't show, and its size and heat depend on it. The cell has a net moment of 1.35 μB, along the solute's.", "On Sc1 the Cr would change the volume by −7.0 Å³, has a moment of 3.40 μB, and has 5 Si at 2.64 to 3.06 Å and 4 Fe at 3.05 Å. On Sc2 it would change the volume by −7.1 Å³, has a moment of 3.33 μB, and has 7 Si at 2.77 to 3.24 Å, 4 Fe at 2.84 to 2.95 Å and 1 Sc at 3.32 Å. On Si2 it would change the volume by +5.2 Å³, has a moment of 2.45 μB, and has 3 Fe at 2.25 to 2.38 Å, 1 Si at 2.49 Å and 1 Sc at 2.77 Å. On Si1 it would change the volume by +4.6 Å³, has a moment of 3.00 μB, and has 2 Fe at 2.39 to 2.56 Å and 6 Sc at 2.79 to 2.89 Å.", "No site between the atoms was calculated. Each cell was relaxed again after the Cr had been pushed 0.3 Å off its place, so that no symmetry could hold it. That gained no more than 0.02 eV. A lower form may still have been missed. Zero-point motion and the entropy of vibrations are left out."]}, "run_times": {"this_property": ["Choice of a supercell: 2 s on 16 vCPUs (AMD EPYC).", "r²SCAN single point, 18 runs (spin-polarised): from 61 s (16 atoms, 720 k-points) to 10 min (80 atoms, 144 k-points) on 16 vCPUs (AMD EPYC), summing to 75 min.", "r²SCAN relaxation in a fixed cell, 16 runs (80 atoms, 18 k-points, spin-polarised): from 2.4 min (4 steps) to 5.7 min (7 steps) on 16 vCPUs (AMD EPYC), summing to 57 min.", "Together these used 35 vCPU-hours.", "Its runs, timed or not, include those on the perfect crystal, but not any shared ones behind its elements' energies and its competing phases."]}}